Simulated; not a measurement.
{"formula": "Sr2Ir2Al", "space_group": "Immm", "property": "plasma frequency and Fermi velocity", "method": {"name": "r²SCAN", "program": "The DFT code and BoltzTraP2 26.3.1", "known_error": "In our tests on 28 metals, its plasma frequencies missed the measured ones by 13% in the median and were mostly too high, most of all in the magnets Fe and FeSn, at 1.7 and 2.6 times the measured."}, "notes": ["BoltzTraP2 interpolated the bands from 313 irreducible k-points. The sums over the Fermi surface are at 300 K, without spin–orbit coupling. The plasma frequency is Drude's, unscreened. All electrons are taken to have one mean free path λ, which isn't calculated. Correlations that make electrons heavier are left out."], "values": {"plasma_frequency_eV": 3.87, "rms_fermi_velocity_1e5_m_per_s": 6.08, "resistivity_times_mean_free_path_1e-16_ohm_m2": 21.6, "lowest_plasma_frequency_eV": 2.47, "highest_plasma_frequency_eV": 4.45, "resistivity_times_mean_free_path_along_best_axis_1e-16_ohm_m2": 17.5, "resistivity_times_mean_free_path_along_worst_axis_1e-16_ohm_m2": 38.7}, "structure": {"cell": {"a": 4.058, "b": 5.759, "c": 9.727}, "sites": [["Sr", "4i", 0, 0, 0.2985], ["Ir", "4g", 0, 0.2703, 0], ["Al", "2b", 0, 0.5, 0.5]], "relaxed_in": "r²SCAN", "starting_structure": "a calculated one from the Alexandria database"}, "ground_state": {"method": "r²SCAN", "program": "dft", "energy_above_hull_meV_per_atom": 57, "magnetic_order": "none"}, "notes_on_the_results": {"notes": ["The plasma frequency is 4.45 eV along b, 4.35 along a and 2.47 along c, with a root mean square of 3.87. On their own k-mesh, these sums have 0.35 states per eV and atom at the Fermi level.", "The resistivity times λ is 17.5 × 10⁻¹⁶ Ω m² along b, 17.8 along a and 38.7 along c, with a harmonic mean of 21.6.", "The remaining notes are on the crystal's structure and ground state.", "Spin–orbit coupling takes the ground state's density of states at the Fermi level from 0.37 to 0.47 per eV per atom."]}, "run_times": {"this_property": ["r²SCAN single point with band energies, 3 runs (5 atoms, 432 k-points): from 22 s (bands at 112 k-points) to 35 s (bands at 313 k-points) on 4 vCPUs (Intel Xeon), summing to 90 s.", "BoltzTraP2, band interpolation and Boltzmann transport, 2 runs (5 atoms, 4 bands): 5 s (112 irreducible k-points) and 6 s (313 irreducible k-points) on 4 vCPUs (AMD EPYC).", "Together these used 6.7 vCPU-minutes."]}}